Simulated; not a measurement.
{"formula": "Ba4Os6O18Cl", "space_group": "I23", "property": "orbital make-up of the electronic states", "method": {"name": "r²SCAN, with Löwdin's projections of the states", "program": "our DFT code", "known_error": "In our tests on 61 crystals, our DFT code and VASP agreed within 0.05 eV on a centre and 1 point on a share nine times in ten, but another choice of orbitals often changes a share by 10 to 60% of itself, and typically moves a centre by 0.1 eV, or by 0.3 for an early metal's d and 0.7 for a metal's p."}, "notes": ["Our DFT code projects the states on free atoms' orbitals, made orthogonal by Löwdin's method, and our own script averages over energy, so counts and shares are approximate.", "A shell's centre is the mean energy of the middle 80% of its filled states, over all its element's atoms, and its marks are the means around their 10% and 90% points. Its count includes its share of the bonds, so a formally empty shell has one too.", "What a shell has below the lowest energy that is counted, as in the 2s bands of N, O and F, is left out, so its count can be short.", "Energies are from the Fermi level, and states are counted down to −12 eV, or −17 for Ba 5p. A shell may have gaps between its marks, so its centre is a mean and needn't be a level. Weight in a distant band can pull a mark far out, and the centre too.", "Densities of states are of both spins, and are converged to about 5%, except beside narrow peaks and in dips. Those at the Fermi level are averaged over about 0.1 eV, so beside a steep edge they take in its tail.", "The rest of the states lies in shells that aren't named, such as most elements' outer s, or in no orbital, as between the atoms. Most metals' empty p shells aren't projected on, so their neighbours' counts and shares take in part of that weight.", "The empty d shell of Ba is projected on for the shares, and not for the counts.", "The d shell of Ba is wide enough to take in part of the neighbours' states, so its weight at the Fermi level can be too high.", "These states are calculated without spin–orbit coupling, which would split Ba 5p and Os 5d.", "The remaining notes are on the crystal's structure and ground state.", "Without a U, r²SCAN can turn an insulating oxide or halide with moments into a metal.", "The magnetic orders were compared without spin–orbit coupling, which is strong on Os, and can change which is lowest.", "r²SCAN can give a metal moments that are too large, or that the real one lacks, and can choose the wrong order."], "structure": {"cell": {"a": 9.399}, "sites": [["Ba", "8c", 0.1852, 0.1852, 0.1852], ["Os", "12e", 0.1365, 0.5, 0], ["O", "12d", 0.3404, 0, 0], ["O", "24f", 0.0114, 0.2915, 0.6402], ["Cl", "2a", 0, 0, 0]], "relaxed_in": "r²SCAN", "starting_structure": "a calculated one from the Materials Project"}, "values": {"filled_shells": {"Ba 5p": {"electrons_per_atom": 5.9, "centre_eV": -12.07, "lower_mark_eV": -12.3, "upper_mark_eV": -10.2}, "Os 5d": {"electrons_per_atom": 5.4, "centre_eV": -4.93, "lower_mark_eV": -8.0, "upper_mark_eV": -0.7}, "O 2p": {"electrons_per_atom": 4.9, "centre_eV": -4.71, "lower_mark_eV": -7.7, "upper_mark_eV": -2.1}, "Cl 3p": {"electrons_per_atom": 5.7, "centre_eV": -3.18, "lower_mark_eV": -3.9, "upper_mark_eV": -2.9}}, "states_at_the_fermi_level_per_eV_per_atom": 0.2, "mean_states_per_eV_per_atom_in_ranges_from_the_fermi_level": {"−1.5 to 0 eV": 0.28, "−0.3 to 0 eV": 0.11, "0 to 0.3 eV": 0.22, "0 to 1.5 eV": 0.38}, "shares_at_the_fermi_level_percent": {"Os 5d": 58, "O 2p": 37, "Ba 5d": 2, "the rest": 2}, "states_at_the_fermi_level_per_eV_per_atom_of_its_element": {"Ba 5d": 0.033, "Os 5d": 0.55, "O 2p": 0.12, "Cl 3p": 0.003}}, "ground_state": {"method": "r²SCAN", "program": "our DFT code", "energy_above_hull_meV_per_atom": 0, "magnetic_order": "antiferromagnetic"}, "notes_on_the_results": {"notes": ["Within 1.5 eV of the Fermi level the density of states, per eV and atom and averaged over about 0.1 eV, is highest (0.72) at −0.60 eV. It stays above half of that from −0.72 to −0.43 eV. Within 1.5 eV of the Fermi level it is lowest (0.059) at −0.30 eV."]}, "run_times": {"this_property": ["Our DFT code, r²SCAN single point with density of states, 2 runs (58 atoms, 4×4×4 k-mesh, 7×7×7 k-mesh for the density of states, spin-polarised): 7.8 to 9.8 min each on 16 vCPUs (AMD EPYC).", "Of these, the runs added for the analysis of the shells (methods run: r²SCAN) used 2.1 vCPU-hours.", "Of these, the runs added for the analysis of the Fermi level (methods run: r²SCAN) used 2.6 vCPU-hours.", "A calculation may also rest on runs that weren't added for it."]}}